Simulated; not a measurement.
{"formula": "Zn2Si2AsP3", "space_group": "C2", "property": "point defect", "of": {"defect": "Nb on Si's site"}, "method": {"name": "HSE06 supercell at one k-point, with the atoms held where r²SCAN left them after a search in PBEsol, and corrected for its size", "program": "VASP 6.6.1, with our DFT code for the band gap and the permittivities, and pydefect 0.10.1 for the correction", "known_error": "Twenty donors' levels were 0.13 eV from measured ones on average, but the eight deeper than 0.1 eV were 0.3 off and the worst 1.2."}, "notes": ["Charges from +1 to −3 were calculated, in a supercell of 48 atoms whose images lie 10.1 Å apart. There, at one k-point, VASP relaxed 18 defect structures with PBEsol, and then, with r²SCAN, the best at each charge that the defect held. A relaxation stops, often at its first step in the second functional, once it is predicted to gain under 4 meV more in the first or 8 meV in the second, and that gain is counted. One that runs out of steps may have up to 50 meV left. The size correction (after Kumagai and Oba) uses a static permittivity of 11.5 to 11.6 by axis.", "Where Nb has a partly filled d or f shell, its levels are less sure, since its structures and spins are r²SCAN's, and a hybrid too can misplace such a shell.", "Each charge's spin was chosen in PBEsol, at a k-point that splits degenerate levels, so a higher one may be the true one. Only the nearest neighbours are listed, so longer bonds may be left out.", "The remaining notes are on the crystal's structure and ground state.", "The gap in r²SCAN is typically 20 to 30% too narrow, by our tests."], "values": {"host_band_gap_eV": 1.9, "stable_charges": [1, 0, -1], "transition_levels": [{"charges": "+1/0", "above_valence_band_eV": 0.54, "below_conduction_band_eV": 1.36}, {"charges": "0/-1", "above_valence_band_eV": 1.42, "below_conduction_band_eV": 0.48}]}, "structure": {"cell": {"a": 11.867, "b": 5.424, "c": 5.443, "beta": 116.99}, "sites": [["Zn", "4c", 0.1287, 0, 0.8704], ["Si", "4c", 0.1269, 0.5136, 0.3824], ["As", "2a", 0, 0.2698, 0], ["P", "2b", 0, 0.7427, 0.5], ["P", "4c", 0.2499, 0.7595, 0.268]], "relaxed_in": "r²SCAN", "starting_structure": "a calculated one from the Materials Project"}, "ground_state": {"method": "r²SCAN", "program": "our DFT code", "energy_above_hull_meV_per_atom": 4, "magnetic_order": "none"}, "notes_on_the_results": {"notes": ["VASP then ran HSE06 on three of the defect's structures and on the perfect cell, with the atoms held. Those are the states that were stable in r²SCAN or might become so, and the hybrid hasn't tested any other charge. The valence-band top is the perfect cell's highest level, moved by r²SCAN's step from its k-point to the true top, and the gap of 1.9 eV is HSE06's by our DFT code.", "As the Fermi level rises through the gap, the defect's charge goes from +1 to 0, then −1. (+1/0) lies 0.54 eV above the valence-band top and 1.36 eV below the conduction-band bottom. (0/−1) lies 1.42 eV above the valence-band top and 0.48 eV below the conduction-band bottom.", "Counting from the valence-band top, the study from r²SCAN's energies, in the same gap, has (+1/0) at 0.68 eV; (0/−1) at 1.45 eV.", "At a charge of +1, it has 3 P at 2.40 Å and 1 As at 2.48 Å, where Si had 3 P at 2.26 Å and 1 As at 2.35 Å. At a charge of 0, with one unpaired electron and 84% of the atoms' spin on one Nb, it has 3 P at 2.42 Å and 1 As at 2.50 Å, where Si had 3 P at 2.26 Å and 1 As at 2.35 Å. At a charge of −1, with two unpaired electrons and 85% of the atoms' spin on one Nb, it has 3 P at 2.45 Å and 1 As at 2.52 Å, where Si had 3 P at 2.26 Å and 1 As at 2.35 Å."]}, "run_times": {"this_property": ["Our DFT code, r²SCAN single point (8 atoms, 60 k-points): 5 s on 4 vCPUs (Intel Xeon).", "Our DFT code, HSE06 single point with band energies (8 atoms, 5×5×5 k-mesh, bands at 3 k-points): 59 s on 16 vCPUs (Intel Xeon).", "Our DFT code, r²SCAN single point with band energies (8 atoms, 128 k-points, bands at 4 k-points): 8 s on 4 vCPUs (Intel Xeon).", "Our DFT code, r²SCAN DFPT Γ-point phonons, permittivity and Born charges with their ground state (8 atoms, 128 k-points, 320-point k-mesh for the field's response in a reduced basis): 3.0 min on 16 vCPUs (Intel Xeon).", "pydefect, finite-size charge corrections, 22 runs: 1 to 2 s each on 4 vCPUs, summing to 43 s.", "Its runs, timed or not, include those on the perfect crystal, and the semilocal search for the defect's structures."]}}